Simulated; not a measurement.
{"formula": "Sc6Ru5Si", "space_group": "Cmmm", "property": "Bader charges", "method": {"name": "r²SCAN, with Bader's analysis of the density", "program": "our DFT code", "known_error": "In our tests on over 100 crystals, our DFT code's and VASP's mean charges of an element differed by 0.01 e in the median, and by about 0.3 e at most, in perchlorates, where our DFT code's match a calculation with all the electrons."}, "notes": ["Sites are numbered by element in the order of the structure's list, and are given only where an element's atoms differ by 0.05 e or more.", "A Bader charge is not an oxidation state: in a salt it's usually smaller, and in an alloy it also counts how the atoms share the space.", "Our own script averages the atoms' charges, and gives any maximum of the density on a bond between two like atoms of a non-metal or metalloid to those atoms.", "Electrons between the atoms, as in an electride, count as an atom's unless the density has a maximum there."], "values": {"mean_charges_e": {"Sc": 1.49, "Ru": -1.52, "Si": -1.32}, "charges_of_unlike_sites_e": {"Ru1": -1.53, "Ru2": -1.56, "Ru3": -1.48}, "mean_basin_volumes_Å3": {"Sc": 10.1, "Ru": 22.9, "Si": 22.5}}, "structure": {"cell": {"a": 4.504, "b": 13.566, "c": 6.463}, "sites": [["Sc", "4k", 0, 0, 0.2397], ["Sc", "8n", 0, 0.3298, 0.246], ["Ru", "2b", 0.5, 0, 0], ["Ru", "4i", 0, 0.1661, 0], ["Ru", "4j", 0, 0.1631, 0.5], ["Si", "2c", 0.5, 0, 0.5]], "relaxed_in": "r²SCAN", "starting_structure": "a calculated one from the Alexandria database"}, "ground_state": {"method": "r²SCAN", "program": "our DFT code", "energy_above_hull_meV_per_atom": 32, "magnetic_order": "none"}, "run_times": {"this_property": ["Our DFT code, r²SCAN single point with Bader charges (12 atoms, 432 k-points): 28 s on 4 vCPUs (AMD EPYC)."]}}